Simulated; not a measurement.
{"material": "amorphous SiO₂/largely crystalline HfO₂ with an oxide layer of Cs", "family": "dipole layers between amorphous silica and largely crystalline hafnia", "design": {"dopant": "Cs", "codopant": null, "share": 50}, "added_cations_1e14_per_cm2": {"Cs": 7.26}, "method": "Learned potentials made this structure. NEP89 quenched the two films, and PET-MAD relaxed them, and then, with every mass set to 25 u, melted the middle of the stack at 5000 K, held it at 3200 K for 4.5 ps, cooled it to 1400 K in 9 ps and then to 100 K, and relaxed it. r²SCAN at 500 eV (PAW, Γ point, dipole correction) then relaxed it for up to 12 steps, towards 0.12 eV/Å. Atoms tagged 0 stayed where the potentials put them, and those tagged 2 moved as one body. The undoped stacks' and crystalline oxides' values were calculated beforehand in the DFT code, with the same PAW files. A threshold shift is the vacuum step of a blank, which is the same stack with a layer of HfO₂, less this stack's.", "check_against_measurements": "This method missed its check: for six elements, differences between mean shifts were 0.32 V off, where 0.25 was allowed and predicting no change gives 0.44. That supports a large change's direction, and not its size. The other quantities are unchecked. No measured shift was compared for Cs.", "limits": "There is no silicon channel, gate metal or fixed charge, and the layer was put at the interface by hand. The potentials have no explicit long-range electrostatics. PET-MAD's energies favour large dipoles more than r²SCAN's do, so it probably exaggerates differences between layers. The slab's free faces can set its gap. The melt's height is fixed by an assumed volume for each oxide, which the added thickness mostly repeats.", "note": "This is one small glass. Its step scatters from glass to glass by 0.6 to 1.2 V, depending on the layer, so only the mean of many is a prediction. A state's shares are as the DFT code divides it among the atoms, and another division would give other shares.", "zero_of_the_shifts": "The blank only adds HfO₂ to HfO₂, which should shift nothing, yet its vacuum step lies 0.26 ± 0.05 V from that of the stack with no layer, for an unknown cause. So the zero of these shifts is unsure by about that much, and those from the blank were mostly more negative than the measured ones.", "threshold_shift_of_all_cells_V": {"mean": -2.41, "standard_error": 0.131, "cells": 118, "mean_from_the_stack_with_no_layer": -2.133}, "r2SCAN": {"vacuum_step_hafnia_less_silica_eV": 3.794, "slab_gap_eV": 0.462, "highest_filled_state_shares": {"O": 0.93, "Si": 0.02, "Hf": 0.01, "Cs": 0.03}, "lowest_empty_state_shares": {"O": 0.65, "Si": 0.32, "Hf": 0.0, "Cs": 0.03}, "threshold_shift_V": -5.211, "largest_force_left_eV_per_angstrom": 0.597, "dopants": {"Cs": {"effective_coordination_number": 4.55, "oxygen_bond_angstrom": 2.977, "share_of_its_oxygens_on_Si": 0.65, "share_of_its_oxygens_on_Hf": 0.45}}, "Si_O_Si_bridges": 43, "oxygens_on_one_Si": 9, "O_O_bonds": 0}, "structure_from_the_learned_potentials": {"cell_angstrom": [10.5, 10.5, 31.0], "elements": "O O O O O O Si O O O O O Si Si O O Si O O Si O O Si Si O O O Si O Si Si O O O O O Si O O O Si O O Si Si Si O Si Si Si Si Si O O Si Si O O O O O Si O O Si O O O O O O O Hf O Hf Hf O Hf Hf Hf O Hf O O O O O O O Hf Hf O Hf Hf O O O O Hf O O O Hf O O O O Hf O O O O O Hf O O O Hf Hf Hf O Hf O O O Hf Hf O O O O O O O O O O Hf Hf O O O Hf O Cs O Cs Cs Cs Cs O Cs Cs O Cs O", "tags": "110111010000111101000011111101010110011010100010111110011111100110000001211121212222122121212111212211212112111221112111122221221122122221211122111111111111", "positions_angstrom": [[9.185, 1.863, 11.588], [3.362, 8.197, 12.292], [5.738, 10.232, 6.548], [3.247, 5.191, 13.542], [5.4, 1.912, 13.075], [4.56, 0.898, 10.858], [6.43, 6.566, 7.776], [9.191, 7.054, 11.343], [1.25, 0.537, 7.661], [0.655, 1.933, 5.54], [3.642, 8.702, 6.986], [6.142, 5.999, 9.298], [6.498, 3.113, 13.232], [5.116, 6.778, 10.318], [10.064, 1.317, 9.294], [5.329, 9.79, 13.008], [0.728, 7.141, 8.177], [2.29, 1.851, 9.685], [9.621, 7.134, 5.63], [8.644, 1.46, 8.515], [10.139, 5.967, 7.934], [3.02, 0.403, 5.868], [4.695, 5.563, 13.141], [8.359, 1.166, 14.855], [5.312, 7.073, 13.561], [7.068, 0.439, 11.476], [9.352, 9.647, 10.997], [9.439, 5.574, 11.877], [0.461, 9.756, 5.435], [4.944, 8.295, 12.558], [0.999, 1.764, 8.698], [4.716, 5.648, 11.405], [2.16, 6.698, 7.525], [0.636, 7.551, 9.768], [6.961, 3.422, 11.672], [4.944, 6.432, 7.062], [1.363, 0.512, 6.044], [7.835, 2.563, 9.394], [7.131, 0.476, 15.575], [7.773, 0.113, 8.289], [3.322, 0.532, 9.896], [8.379, 9.39, 6.118], [7.736, 2.615, 14.09], [7.14, 9.61, 7.176], [4.124, 10.233, 6.925], [3.674, 7.267, 7.697], [2.388, 0.109, 13.054], [10.28, 2.947, 6.525], [10.264, 8.282, 11.007], [10.138, 8.111, 18.489], [2.25, 9.402, 12.1], [8.3, 3.021, 10.903], [10.163, 5.218, 13.167], [0.056, 8.493, 7.582], [9.87, 8.713, 6.129], [5.583, 0.627, 12.115], [9.624, 1.624, 15.658], [0.865, 8.5, 12.141], [5.852, 4.523, 13.669], [1.93, 5.073, 18.052], [8.803, 0.155, 13.511], [9.252, 5.818, 6.578], [8.962, 2.128, 7.063], [5.722, 8.034, 11.123], [8.646, 0.327, 11.944], [9.746, 4.379, 5.934], [3.961, 7.389, 9.292], [6.796, 8.162, 7.839], [7.65, 5.815, 6.984], [4.055, 0.388, 8.419], [0.745, 3.134, 7.841], [2.447, 9.824, 10.456], [5.176, 6.736, 24.035], [4.902, 4.927, 18.33], [5.193, 0.39, 20.248], [8.59, 5.72, 20.279], [5.176, 2.852, 25.508], [6.9, 8.377, 21.442], [3.426, 4.148, 25.138], [3.407, 3.697, 18.233], [1.676, 2.852, 25.51], [6.927, 9.399, 25.136], [10.426, 0.369, 23.75], [6.926, 2.898, 23.554], [3.943, 2.09, 19.601], [5.178, 8.104, 25.506], [5.176, 0.044, 25.56], [1.678, 9.592, 21.628], [3.424, 2.897, 23.553], [1.738, 5.915, 19.836], [3.426, 9.398, 25.136], [8.74, 7.004, 21.818], [6.924, 4.148, 25.138], [10.291, 3.007, 21.354], [3.556, 6.966, 19.926], [3.706, 9.739, 19.721], [3.426, 0.37, 23.746], [6.929, 1.731, 19.904], [8.674, 6.734, 24.036], [10.43, 8.148, 23.549], [8.712, 9.547, 21.75], [8.63, 4.201, 21.76], [10.426, 9.396, 25.137], [1.651, 2.2, 21.831], [3.427, 5.621, 23.749], [0.847, 7.742, 19.568], [5.176, 1.659, 21.914], [1.676, 6.734, 24.034], [9.658, 9.417, 19.403], [7.064, 4.495, 19.851], [0.067, 4.805, 20.328], [8.676, 8.103, 25.507], [8.676, 0.045, 25.565], [6.943, 3.121, 21.4], [2.967, 4.428, 20.384], [9.186, 6.791, 18.64], [10.427, 2.896, 23.556], [8.54, 0.442, 20.277], [0.103, 8.529, 21.461], [3.53, 2.892, 21.446], [8.63, 1.696, 21.947], [5.177, 1.485, 24.035], [3.427, 8.147, 23.551], [1.676, 5.294, 25.561], [5.176, 5.294, 25.562], [5.227, 5.717, 20.183], [1.676, 1.484, 24.037], [8.677, 2.853, 25.51], [0.014, 8.48, 17.016], [6.828, 6.976, 19.988], [8.672, 5.294, 25.564], [6.925, 5.62, 23.748], [1.596, 6.959, 21.868], [6.93, 8.149, 23.55], [1.676, 8.102, 25.505], [6.928, 0.372, 23.748], [1.677, 0.043, 25.563], [3.408, 8.48, 21.317], [10.425, 4.148, 25.14], [5.181, 9.528, 21.779], [5.192, 7.008, 21.935], [5.208, 4.211, 21.582], [8.678, 1.485, 24.039], [10.424, 5.62, 23.75], [1.17, 0.634, 17.833], [9.927, 1.862, 19.786], [1.471, 2.584, 14.381], [7.26, 3.286, 17.221], [5.124, 3.246, 8.525], [4.363, 0.212, 15.832], [6.851, 9.74, 19.845], [1.471, 6.554, 15.48], [7.591, 8.229, 16.27], [9.123, 4.456, 10.764], [1.996, 4.694, 11.12], [3.358, 2.675, 16.651]]}, "structure_after_r2SCAN": {"cell_angstrom": [10.5, 10.5, 31.0], "elements": "O O O O O O Si O O O O O Si Si O O Si O O Si O O Si Si O O O Si O Si Si O O O O O Si O O O Si O O Si Si Si O Si Si Si Si Si O O Si Si O O O O O Si O O Si O O O O O O O Hf O Hf Hf O Hf Hf Hf O Hf O O O O O O O Hf Hf O Hf Hf O O O O Hf O O O Hf O O O O Hf O O O O O Hf O O O Hf Hf Hf O Hf O O O Hf Hf O O O O O O O O O O Hf Hf O O O Hf O Cs O Cs Cs Cs Cs O Cs Cs O Cs O", "tags": "110111010000111101000011111101010110011010100010111110011111100110000001211121212222122121212111212211212112111221112111122221221122122221211122111111111111", "positions_angstrom": [[9.251, 1.776, 11.611], [3.347, 8.336, 12.423], [5.738, 10.232, 6.548], [3.288, 5.257, 13.72], [5.361, 1.982, 12.939], [4.562, 0.816, 10.833], [6.43, 6.566, 7.776], [9.298, 6.957, 11.444], [1.25, 0.537, 7.661], [0.655, 1.933, 5.54], [3.642, 8.702, 6.986], [6.142, 5.999, 9.298], [6.51, 3.113, 13.235], [5.076, 6.75, 10.341], [10.072, 1.292, 9.278], [5.36, 9.821, 13.006], [0.728, 7.141, 8.177], [2.276, 1.768, 9.694], [9.621, 7.134, 5.63], [8.644, 1.46, 8.515], [10.139, 5.967, 7.934], [3.02, 0.403, 5.868], [4.697, 5.578, 13.186], [8.121, 0.964, 14.915], [5.327, 7.08, 13.534], [7.084, 0.472, 11.454], [9.301, 9.562, 11.025], [9.572, 5.479, 11.962], [0.461, 9.756, 5.435], [4.944, 8.327, 12.587], [0.999, 1.764, 8.698], [4.642, 5.612, 11.406], [2.16, 6.698, 7.525], [0.602, 7.559, 9.757], [7.096, 3.455, 11.711], [4.944, 6.432, 7.062], [1.363, 0.512, 6.044], [7.898, 2.565, 9.434], [6.82, 0.272, 15.421], [7.773, 0.113, 8.289], [3.314, 0.448, 9.889], [8.379, 9.39, 6.118], [7.65, 2.496, 14.13], [7.14, 9.61, 7.176], [4.124, 10.233, 6.925], [3.674, 7.267, 7.697], [2.278, 0.349, 12.717], [10.28, 2.947, 6.525], [10.27, 8.235, 11.039], [10.104, 8.071, 18.676], [2.22, 9.457, 12.033], [8.415, 2.983, 10.953], [10.201, 5.086, 13.288], [0.056, 8.493, 7.582], [9.87, 8.713, 6.129], [5.598, 0.628, 12.095], [9.278, 1.389, 15.876], [0.867, 8.538, 12.147], [5.866, 4.526, 13.632], [1.976, 5.025, 18.343], [8.724, 0.083, 13.546], [9.252, 5.818, 6.578], [8.962, 2.128, 7.063], [5.663, 8.026, 11.127], [8.638, 0.266, 11.982], [9.746, 4.379, 5.934], [3.961, 7.389, 9.292], [6.796, 8.162, 7.839], [7.65, 5.815, 6.984], [4.055, 0.388, 8.419], [0.745, 3.134, 7.841], [2.484, 9.679, 10.351], [5.236, 6.754, 24.313], [4.979, 4.993, 18.58], [5.268, 0.418, 20.542], [8.642, 5.722, 20.54], [5.236, 2.87, 25.786], [6.958, 8.406, 21.731], [3.486, 4.166, 25.416], [3.512, 3.72, 18.519], [1.736, 2.87, 25.788], [6.987, 9.417, 25.414], [10.486, 0.387, 24.028], [6.986, 2.916, 23.832], [3.997, 2.11, 19.901], [5.238, 8.122, 25.784], [5.236, 0.062, 25.838], [1.724, 9.581, 21.777], [3.484, 2.915, 23.831], [1.793, 5.927, 20.127], [3.486, 9.416, 25.414], [8.81, 7.01, 22.071], [6.984, 4.166, 25.416], [10.334, 3.007, 21.627], [3.592, 7.012, 20.166], [3.857, 9.703, 19.964], [3.486, 0.388, 24.024], [6.994, 1.738, 20.16], [8.734, 6.752, 24.314], [10.49, 8.167, 23.828], [8.813, 9.554, 21.957], [8.688, 4.224, 22.026], [10.486, 9.414, 25.415], [1.716, 2.263, 22.06], [3.487, 5.639, 24.027], [0.717, 7.654, 19.859], [5.238, 1.697, 22.19], [1.736, 6.752, 24.312], [9.564, 9.425, 19.464], [7.108, 4.505, 20.134], [0.122, 4.799, 20.587], [8.736, 8.121, 25.785], [8.736, 0.063, 25.843], [7.013, 3.13, 21.686], [3.126, 4.508, 20.656], [9.098, 6.77, 18.79], [10.487, 2.914, 23.834], [8.612, 0.447, 20.49], [0.144, 8.492, 21.767], [3.606, 2.944, 21.745], [8.697, 1.703, 22.197], [5.237, 1.503, 24.313], [3.487, 8.165, 23.829], [1.736, 5.312, 25.839], [5.236, 5.312, 25.841], [5.246, 5.718, 20.503], [1.736, 1.502, 24.316], [8.737, 2.872, 25.789], [0.201, 8.397, 17.263], [6.854, 6.989, 20.294], [8.732, 5.312, 25.842], [6.985, 5.638, 24.026], [1.667, 6.949, 22.128], [6.99, 8.167, 23.828], [1.736, 8.121, 25.783], [6.988, 0.39, 24.026], [1.737, 0.062, 25.841], [3.497, 8.48, 21.605], [10.485, 4.166, 25.418], [5.25, 9.567, 22.068], [5.204, 7.037, 22.199], [5.29, 4.234, 21.91], [8.738, 1.504, 24.317], [10.484, 5.638, 24.028], [1.605, 0.348, 18.736], [10.004, 1.861, 20.02], [1.037, 2.69, 15.451], [7.459, 3.238, 17.544], [5.026, 3.354, 9.192], [4.123, 0.249, 15.742], [6.898, 9.737, 20.113], [1.499, 6.521, 15.784], [6.732, 8.22, 17.645], [9.333, 4.356, 10.822], [1.962, 3.32, 12.112], [3.406, 2.667, 16.953]]}, "run_times": ["melt and quench of 2 cells with the learned potential PET-MAD, 64 runs (156 atoms): 2,062 to 5,764 s each on 4 vCPUs (AMD EPYC, Intel Xeon).", "r²SCAN relaxation, 125 runs (156 atoms): 145 to 1,074 s each on 16 vCPUs (AMD EPYC, Intel Xeon).", "HSE06 single point, 4 runs (156 atoms): 440 to 993 s each on 16 vCPUs (AMD EPYC, Intel Xeon)."]}